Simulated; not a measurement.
{"formula": "SiO2", "space_group": "P6/mcc", "property": "elastic stiffness", "method": {"name": "r²SCAN, from the stresses under small strains with the atoms relaxed, at 0 K", "program": "dft", "known_error": "In our tests of r²SCAN on semiconductors and insulators without moments, the bulk modulus was typically 6% from the measured one (167 crystals), and the shear modulus 4%, mostly too high (57)."}, "notes": ["The remaining notes are on the crystal's structure and ground state.", "The gap in r²SCAN is typically 20 to 30% too narrow, by our tests."], "caution": "Some of these results are doubtful; see the notes after them.", "structure": {"cell": {"a": 13.808, "c": 8.553}, "sites": [["Si", "24m", 0.1229, 0.4558, 0.1874], ["O", "12j", 0.3669, 0, 0.25], ["O", "12k", 0.2096, 0.4192, 0.25], ["O", "12k", 0.4202, 0.8404, 0.25], ["O", "12l", 0.1223, 0.4564, 0]], "relaxed_in": "r²SCAN", "starting_structure": "a calculated one from the Materials Project"}, "values": {"bulk_modulus_GPa": null, "shear_modulus_GPa": null, "young_modulus_GPa": null, "poisson_ratio": null, "elastically_stable": null, "elastic_constants_GPa": null, "density_g_per_cm3": 1.7}, "measured": ["Measured on SiO2 (phase not stated): density 2.65 g/cm³ (crystalline).", "Measured on SiO2 (α tridymite, C2/c): density 2270 kg/m³.", "Measured on SiO2 (amorphous, fused quartz glass): density 2.2 g/cm³ (293 K)."], "ground_state": {"method": "r²SCAN", "program": "dft", "energy_above_hull_meV_per_atom": 21, "magnetic_order": "none"}, "notes_on_the_results": {"notes": ["A strain of about 1% moves atoms by up to 0.35 Å, too far for the stresses to be taken as linear in it, so there are no reliable elastic constants. The crystal is very soft along that motion, or unstable. Atoms of the site O4, counting that element's sites in the structure's order, move furthest, one of them roughly along [120], under the strain ε₁ = −0.2%, ε₂ = −0.8%, ε₄ = −0.8%, ε₅ = +1.3%, ε₆ = −0.9% (x along a and y in the plane of a and b).", "A linear fit to the stresses all the same gives, in GPa, C₁₁ = 73.0, C₁₂ = 37.4, C₁₃ = 23.7, C₃₃ = 211, C₄₄ = 29.7 (atoms relaxed under strains of about 1%, x along a and y in the plane of a and b). Hill's mean of those gives a bulk modulus of 54.5 GPa and a shear modulus of 29.6 GPa. These numbers may be far off, and don't count as results.", "The remaining notes are on the crystal's structure and ground state.", "The crystal lies 21 meV per atom above another structure of this formula, a measured one (COD 9005017) in space group P3_221."]}, "run_times": {"this_property": ["r²SCAN relaxation in a fixed cell for the elastic constants, 4 runs (72 atoms, 36 k-points): from 62 s (5 steps) to 3.6 min (13 steps) on 16 vCPUs (AMD EPYC), summing to 8.6 min."]}}